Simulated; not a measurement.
{"formula": "Bi2(SO4)3", "space_group": "C2/c", "property": "infrared spectrum", "method": {"name": "r²SCAN, from the harmonic vibrations at Γ and the Born charges", "program": "dft", "known_error": "In our tests of r²SCAN on 200 measured infrared and Raman lines of 41 crystals, half of the frequencies were within 1.6% and nine in ten within 7%, soft ones worst, but no intensity was compared with a measurement."}, "notes": ["By symmetry, the optical modes are 25Ag + 26Bg, seen in Raman spectra alone; and 24Au + 24Bu, seen in infrared spectra alone.", "The lines are at their harmonic, transverse frequencies. Stability away from Γ wasn't calculated. Only some are described one by one, mostly the strongest. Intensities are areas, averaged over directions and for a mole of the formula as it's written. A relative one has the largest as 100, and is null where symmetry forbids the line. Brackets give the direction of the field that is absorbed. Only the main shares of the kinetic energy are given. A line with no motion named may still stretch bonds.", "The values leave out spin–orbit coupling.", "The remaining notes are on the crystal's structure and ground state.", "With spin–orbit coupling a gap in r²SCAN is usually too narrow, so it needn't be nearer the real one than the gap without."], "caution": "The crystal's structure or ground state is in some doubt; see the notes after the results.", "values": {"infrared_active_lines": 48, "strongest_line_cm-1": 1002, "its_intensity_km_per_mol": 2781, "total_intensity_km_per_mol": 15842, "highest_polar_longitudinal_frequency_cm-1": 1255, "lines": [{"frequency_cm-1": 32, "symmetry": "Bg", "relative_intensity": null, "raman_active": true, "kinetic_energy": "Bi 71%, O 28%"}, {"frequency_cm-1": 627, "symmetry": "Bu (⊥ b)", "relative_intensity": 22, "raman_active": false, "kinetic_energy": "O 71%, S 29%", "motion": "bends SO₄ groups"}, {"frequency_cm-1": 1002, "symmetry": "Bu (⊥ b)", "relative_intensity": 100, "raman_active": false, "kinetic_energy": "O 59%, S 41%", "motion": "stretches S–O antisymmetrically"}, {"frequency_cm-1": 1047, "symmetry": "Bu (⊥ b)", "relative_intensity": 43, "raman_active": false, "kinetic_energy": "O 60%, S 40%", "motion": "stretches S–O antisymmetrically"}, {"frequency_cm-1": 1077, "symmetry": "Au (∥ b)", "relative_intensity": 72, "raman_active": false, "kinetic_energy": "O 58%, S 42%", "motion": "stretches S–O antisymmetrically"}, {"frequency_cm-1": 1097, "symmetry": "Bu (⊥ b)", "relative_intensity": 57, "raman_active": false, "kinetic_energy": "O 56%, S 44%", "motion": "stretches S–O antisymmetrically"}, {"frequency_cm-1": 1102, "symmetry": "Au (∥ b)", "relative_intensity": 24, "raman_active": false, "kinetic_energy": "O 58%, S 42%", "motion": "stretches S–O antisymmetrically"}, {"frequency_cm-1": 1142, "symmetry": "Bu (⊥ b)", "relative_intensity": 46, "raman_active": false, "kinetic_energy": "O 55%, S 45%", "motion": "stretches S–O antisymmetrically"}, {"frequency_cm-1": 1167, "symmetry": "Au (∥ b)", "relative_intensity": 57, "raman_active": false, "kinetic_energy": "O 57%, S 43%", "motion": "stretches S–O antisymmetrically"}, {"frequency_cm-1": 1200, "symmetry": "Bu (⊥ b)", "relative_intensity": 5, "raman_active": false, "kinetic_energy": "O 57%, S 43%", "motion": "stretches S–O antisymmetrically"}], "all_absorbing_lines_cm-1": [44, 62, 74, 76, 89, 107, 113, 128, 133, 134, 145, 150, 165, 176, 189, 192, 203, 206, 211, 228, 237, 406, 408, 422, 458, 467, 483, 569, 583, 590, 594, 594, 606, 627, 640, 649, 980, 984, 987, 1002, 1011, 1047, 1077, 1097, 1102, 1142, 1167, 1200], "their_relative_intensities": [1, 0, 11, 7, 1, 12, 1, 17, 4, 4, 10, 7, 0, 0, 3, 5, 1, 1, 0, 4, 6, 0, 0, 0, 0, 3, 0, 3, 5, 2, 1, 3, 0, 22, 0, 0, 4, 17, 0, 100, 8, 43, 72, 57, 24, 46, 57, 5]}, "structure": {"cell": {"a": 17.426, "b": 6.807, "c": 8.354, "beta": 101.53}, "sites": [["Bi", "8f", 0.1498, 0.1051, 0.0527], ["S", "4e", 0, 0.9295, 0.25], ["S", "8f", 0.189, 0.4088, 0.6937], ["O", "8f", 0.0214, 0.1906, 0.8993], ["O", "8f", 0.0693, 0.0559, 0.2439], ["O", "8f", 0.1425, 0.409, 0.166], ["O", "8f", 0.1517, 0.2544, 0.5847], ["O", "8f", 0.1982, 0.3522, 0.8698], ["O", "8f", 0.2285, 0.056, 0.3261]], "relaxed_in": "r²SCAN", "starting_structure": "a calculated one from the Materials Project"}, "ground_state": {"method": "r²SCAN", "program": "dft", "energy_above_hull_meV_per_atom": 0, "magnetic_order": "none"}, "notes_on_the_results": {"notes": ["The Born charges, as means over directions and each element's atoms, are 4.96 for Bi, 4.03 for S and −1.83 for O.", "The remaining notes are on the crystal's structure and ground state.", "Learned potentials relaxed some other structures of this formula and put them higher, and DFT didn't calculate them, so one may still be lower.", "Without spin–orbit coupling, a wide gap in r²SCAN of an oxide of Bi is typically within about 10% of the measured edge of absorption."]}, "run_times": {"this_property": ["r²SCAN DFPT Γ-point phonons, permittivity and Born charges with their ground state (34 atoms, 30 k-points, 240-point k-mesh for the field's response in a reduced basis): 20 min on 16 vCPUs (AMD EPYC)."]}}